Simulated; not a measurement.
{"material": "amorphous SiO₂/largely crystalline HfO₂ with an oxide layer of 50% Nb and 50% Sn", "family": "dipole layers between amorphous silica and largely crystalline hafnia", "design": {"dopant": "Sn", "codopant": "Nb", "share": 50}, "added_cations_1e14_per_cm2": {"Nb": 3.63, "Sn": 3.63}, "method": "Learned potentials made this structure. NEP89 quenched the two films, and PET-MAD relaxed them, and then, with every mass set to 25 u, melted the middle of the stack at 5000 K, held it at 3200 K for 4.5 ps, cooled it to 1400 K in 9 ps and then to 100 K, and relaxed it. r²SCAN at 500 eV (PAW, Γ point, dipole correction) then relaxed it for up to 12 steps, towards 0.12 eV/Å. Atoms tagged 0 stayed where the potentials put them, and those tagged 2 moved as one body. The undoped stacks' and crystalline oxides' values were calculated beforehand in the DFT code, with the same PAW files. A threshold shift is the vacuum step of a blank, which is the same stack with a layer of HfO₂, less this stack's.", "check_against_measurements": "This method missed its check: for six elements, differences between mean shifts were 0.32 V off, where 0.25 was allowed and predicting no change gives 0.44. That supports a large change's direction, and not its size. The other quantities are unchecked. No measured shift was compared for Nb. No measured shift was compared for Sn.", "limits": "There is no silicon channel, gate metal or fixed charge, and the layer was put at the interface by hand. The potentials have no explicit long-range electrostatics. PET-MAD's energies favour large dipoles more than r²SCAN's do, so it probably exaggerates differences between layers. The slab's free faces can set its gap. The melt's height is fixed by an assumed volume for each oxide, which the added thickness mostly repeats.", "note": "This is one small glass. Its step scatters from glass to glass by 0.6 to 1.2 V, depending on the layer, so only the mean of many is a prediction. A state's shares are as the DFT code divides it among the atoms, and another division would give other shares.", "zero_of_the_shifts": "The blank only adds HfO₂ to HfO₂, which should shift nothing, yet its vacuum step lies 0.26 ± 0.05 V from that of the stack with no layer, for an unknown cause. So the zero of these shifts is unsure by about that much, and those from the blank were mostly more negative than the measured ones. This layer's mean shift is negative from the blank and positive from the stack with no layer, so the calculation doesn't show which way it moves a threshold.", "threshold_shift_of_all_cells_V": {"mean": -0.095, "standard_error": 0.073, "cells": 119, "mean_from_the_stack_with_no_layer": 0.182}, "r2SCAN": {"vacuum_step_hafnia_less_silica_eV": -1.742, "slab_gap_eV": 3.739, "highest_filled_state_shares": {"Si": 0.0, "O": 0.96, "Hf": 0.01, "Nb": 0.01, "Sn": 0.01}, "lowest_empty_state_shares": {"Si": 0.04, "O": 0.51, "Hf": 0.01, "Nb": 0.17, "Sn": 0.28}, "threshold_shift_V": -0.28, "largest_force_left_eV_per_angstrom": 0.146, "dopants": {"Nb": {"effective_coordination_number": 4.51, "oxygen_bond_angstrom": 1.891, "share_of_its_oxygens_on_Si": 0.12, "share_of_its_oxygens_on_Hf": 0.41}, "Sn": {"effective_coordination_number": 4.82, "oxygen_bond_angstrom": 2.01, "share_of_its_oxygens_on_Si": 0.25, "share_of_its_oxygens_on_Hf": 0.45}}, "Si_O_Si_bridges": 45, "oxygens_on_one_Si": 6, "O_O_bonds": 0}, "structure_from_the_learned_potentials": {"cell_angstrom": [10.5, 10.5, 30.0], "elements": "Si O Si O Si O Si Si O O O Si O Si O O O Si O O O O Si O Si O O O O Si O O O O O O Si Si Si Si Si O O O O O Si O O O O O O O O O Si O O O Si Si O O O Si O Si O O Si Si O O Hf Hf O O Hf O Hf O O O O Hf Hf O Hf O Hf O O Hf O O O O O Hf O Hf O O O O Hf O O O O Hf O O Hf O O Hf Hf O O Hf O Hf Hf O Hf O O O Hf O O O Hf O O O O O O Hf Hf O O O O Nb Sn Sn O O O O Nb O O Sn Nb Sn O O O O O O Nb O O O", "tags": "01010000111111011111110110011001001011101000011110000010000101001101001012122112212112211222111221112121111122121111221112221212122122122212122211111111111111111111111111", "positions_angstrom": [[3.743, 9.258, 7.457], [6.496, 3.216, 10.773], [0.996, 9.025, 6.615], [4.578, 1.59, 11.273], [5.669, 6.847, 7.623], [3.729, 0.395, 7.67], [1.188, 6.043, 6.296], [9.689, 3.949, 6.064], [7.75, 9.628, 12.823], [1.783, 8.381, 13.244], [8.988, 3.619, 12.159], [8.693, 1.407, 9.465], [1.137, 8.189, 10.65], [9.989, 3.392, 10.9], [6.398, 7.084, 9.048], [7.298, 7.096, 13.168], [4.455, 1.271, 14.045], [6.622, 5.793, 12.501], [0.21, 4.66, 10.185], [8.683, 0.59, 10.853], [2.9, 4.277, 12.912], [0.591, 2.244, 11.162], [3.985, 4.706, 6.417], [7.173, 1.717, 12.708], [4.031, 0.759, 12.571], [5.349, 4.508, 5.491], [6.988, 3.467, 7.325], [8.893, 2.949, 9.821], [2.424, 1.042, 12.523], [10.188, 5.199, 8.73], [9.614, 4.097, 7.692], [0.3, 10.173, 11.987], [8.946, 6.193, 9.015], [3.477, 3.138, 6.656], [2.902, 6.511, 11.394], [4.702, 2.614, 8.737], [3.666, 5.155, 11.818], [8.228, 8.173, 12.367], [4.977, 2.838, 10.331], [4.295, 1.884, 7.353], [7.372, 3.22, 12.158], [2.595, 9.152, 6.308], [4.532, 5.652, 7.668], [8.241, 4.316, 5.359], [0.747, 9.041, 8.226], [4.094, 4.177, 10.631], [0.628, 8.602, 12.158], [8.086, 8.073, 10.747], [9.788, 7.868, 12.692], [8.18, 1.117, 6.321], [0.695, 7.567, 5.949], [9.844, 1.242, 8.33], [0.072, 10.287, 6.127], [0.232, 5.026, 5.478], [1.903, 0.139, 10.051], [2.716, 5.594, 5.892], [6.854, 4.629, 6.174], [5.634, 1.477, 6.54], [7.288, 1.22, 8.732], [6.792, 4.346, 13.186], [9.772, 1.103, 6.679], [8.319, 0.589, 12.466], [5.046, 8.304, 7.12], [3.22, 8.6, 8.85], [7.3, 5.666, 11.029], [7.72, 6.745, 9.898], [6.85, 6.189, 6.683], [1.765, 9.109, 9.473], [0.929, 5.877, 7.907], [10.278, 2.436, 5.88], [1.294, 0.812, 11.416], [7.044, 1.832, 7.236], [6.873, 3.002, 18.724], [3.086, 3.101, 22.628], [3.1, 10.22, 20.55], [1.838, 6.593, 24.215], [5.941, 4.847, 24.638], [2.504, 1.167, 17.431], [0.152, 8.282, 19.083], [0.691, 4.844, 24.641], [1.838, 3.095, 24.214], [4.228, 1.398, 21.035], [8.336, 3.094, 22.629], [7.032, 5.021, 20.33], [8.374, 10.493, 15.67], [9.749, 8.343, 23.11], [7.088, 3.096, 24.215], [4.328, 4.776, 20.966], [2.828, 3.002, 20.51], [0.693, 8.344, 24.635], [4.5, 8.347, 23.11], [5.615, 10.097, 22.825], [8.041, 2.851, 15.745], [5.473, 4.659, 19.084], [9.524, 4.792, 21.03], [0.693, 1.346, 24.637], [8.335, 6.598, 22.628], [9.414, 1.421, 20.871], [7.141, 7.869, 17.72], [3.162, 6.45, 20.548], [3.134, 4.849, 24.587], [8.178, 6.671, 20.568], [0.364, 6.592, 22.825], [1.835, 7.575, 16.537], [0.812, 5.212, 17.372], [1.528, 6.865, 19.474], [8.166, 10.262, 20.457], [9.46, 6.52, 19.075], [0.366, 3.096, 22.824], [3.084, 10.095, 22.627], [4.102, 7.493, 14.455], [9.75, 4.843, 23.111], [9.214, 3.746, 18.716], [7.0, 8.33, 20.456], [0.928, 1.135, 18.574], [8.927, 5.69, 16.154], [8.385, 1.349, 24.586], [1.836, 10.094, 24.212], [5.6, 8.42, 18.835], [1.762, 1.25, 20.557], [9.504, 10.059, 18.854], [9.75, 1.346, 23.111], [5.942, 1.345, 24.64], [7.086, 6.596, 24.213], [8.208, 3.088, 20.416], [3.135, 8.346, 24.585], [0.374, 4.905, 19.39], [3.134, 1.347, 24.58], [6.912, 1.372, 20.608], [8.382, 4.847, 24.583], [4.5, 4.847, 23.111], [9.611, 8.392, 20.924], [8.385, 8.346, 24.587], [8.334, 10.097, 22.629], [7.961, 4.233, 17.136], [5.614, 3.096, 22.826], [3.085, 6.596, 22.628], [5.943, 8.348, 24.637], [1.845, 4.798, 20.795], [0.362, 10.094, 22.825], [3.957, 8.328, 20.957], [4.502, 1.346, 23.109], [7.088, 10.096, 24.216], [5.614, 6.598, 22.823], [9.453, 1.032, 13.51], [4.368, 9.678, 12.246], [1.289, 3.092, 19.042], [0.15, 6.42, 16.226], [5.618, 1.385, 18.936], [1.807, 4.038, 14.501], [0.931, 5.796, 14.626], [0.299, 2.875, 14.762], [10.267, 1.348, 16.958], [5.013, 6.011, 12.408], [9.399, 1.655, 15.337], [5.219, 1.382, 16.893], [4.543, 10.188, 19.168], [8.288, 9.378, 17.227], [3.691, 1.432, 15.908], [3.601, 7.916, 12.61], [4.555, 8.565, 17.099], [2.892, 10.188, 15.35], [6.236, 5.081, 17.327], [3.155, 3.232, 15.653], [1.635, 9.654, 19.193], [4.252, 3.022, 19.01], [3.277, 8.451, 15.84], [6.987, 10.301, 18.606], [9.986, 8.192, 17.078], [4.632, 6.564, 19.095]]}, "structure_after_r2SCAN": {"cell_angstrom": [10.5, 10.5, 30.0], "elements": "Si O Si O Si O Si Si O O O Si O Si O O O Si O O O O Si O Si O O O O Si O O O O O O Si Si Si Si Si O O O O O Si O O O O O O O O O Si O O O Si Si O O O Si O Si O O Si Si O O Hf Hf O O Hf O Hf O O O O Hf Hf O Hf O Hf O O Hf O O O O O Hf O Hf O O O O Hf O O O O Hf O O Hf O O Hf Hf O O Hf O Hf Hf O Hf O O O Hf O O O Hf O O O O O O Hf Hf O O O O Nb Sn Sn O O O O Nb O O Sn Nb Sn O O O O O O Nb O O O", "tags": "01010000111111011111110110011001001011101000011110000010000101001101001012122112212112211222111221112121111122121111221112221212122122122212122211111111111111111111111111", "positions_angstrom": [[3.743, 9.258, 7.457], [6.491, 3.232, 10.796], [0.996, 9.025, 6.615], [4.586, 1.577, 11.244], [5.669, 6.847, 7.623], [3.729, 0.395, 7.67], [1.188, 6.043, 6.296], [9.689, 3.949, 6.064], [7.896, 9.656, 12.866], [1.817, 8.434, 13.304], [9.004, 3.649, 12.167], [8.697, 1.411, 9.47], [1.242, 8.2, 10.683], [10.005, 3.399, 10.915], [6.398, 7.084, 9.048], [7.376, 7.12, 13.164], [4.581, 1.254, 14.005], [6.698, 5.833, 12.474], [0.218, 4.656, 10.176], [8.729, 0.603, 10.863], [3.42, 4.106, 12.992], [0.621, 2.261, 11.189], [3.985, 4.706, 6.417], [7.228, 1.731, 12.713], [4.078, 0.737, 12.553], [5.349, 4.508, 5.491], [6.988, 3.467, 7.325], [8.901, 2.948, 9.842], [2.469, 1.015, 12.536], [10.188, 5.199, 8.73], [9.614, 4.097, 7.692], [0.328, 10.177, 12.006], [8.946, 6.193, 9.015], [3.477, 3.138, 6.656], [2.811, 6.393, 11.66], [4.702, 2.614, 8.737], [3.804, 5.138, 11.831], [8.301, 8.195, 12.354], [4.982, 2.849, 10.326], [4.295, 1.884, 7.353], [7.389, 3.24, 12.169], [2.595, 9.152, 6.308], [4.532, 5.652, 7.668], [8.241, 4.316, 5.359], [0.747, 9.041, 8.226], [4.108, 4.211, 10.564], [0.693, 8.61, 12.176], [8.084, 8.105, 10.74], [9.856, 7.835, 12.636], [8.18, 1.117, 6.321], [0.695, 7.567, 5.949], [9.844, 1.242, 8.33], [0.072, 10.287, 6.127], [0.232, 5.026, 5.478], [1.895, 0.161, 10.043], [2.716, 5.594, 5.892], [6.854, 4.629, 6.174], [5.634, 1.477, 6.54], [7.288, 1.22, 8.732], [6.79, 4.386, 13.175], [9.772, 1.103, 6.679], [8.412, 0.637, 12.492], [5.046, 8.304, 7.12], [3.22, 8.6, 8.85], [7.399, 5.669, 11.025], [7.734, 6.768, 9.891], [6.85, 6.189, 6.683], [1.779, 9.128, 9.472], [0.929, 5.877, 7.907], [10.278, 2.436, 5.88], [1.323, 0.824, 11.43], [7.044, 1.832, 7.236], [7.599, 2.962, 18.754], [3.858, 3.073, 22.645], [3.834, 10.19, 20.567], [2.609, 6.565, 24.232], [6.712, 4.82, 24.655], [3.101, 1.128, 17.51], [0.92, 8.232, 19.092], [1.462, 4.816, 24.658], [2.609, 3.067, 24.232], [4.992, 1.351, 21.035], [9.107, 3.067, 22.646], [7.786, 5.015, 20.328], [9.084, 10.31, 15.696], [10.521, 8.315, 23.127], [7.859, 3.068, 24.232], [5.1, 4.739, 20.992], [3.574, 2.955, 20.534], [1.465, 8.316, 24.652], [5.271, 8.319, 23.127], [6.386, 10.069, 22.842], [8.67, 2.77, 15.84], [6.213, 4.634, 19.104], [10.27, 4.765, 21.059], [1.464, 1.318, 24.654], [9.106, 6.57, 22.645], [10.176, 1.396, 20.856], [8.001, 7.745, 18.05], [3.921, 6.409, 20.588], [3.905, 4.821, 24.604], [8.921, 6.683, 20.559], [1.135, 6.564, 22.842], [2.607, 7.493, 16.846], [1.558, 5.117, 17.434], [2.262, 6.839, 19.594], [8.883, 10.218, 20.498], [10.234, 6.471, 19.095], [1.137, 3.068, 22.841], [3.856, 10.067, 22.644], [4.386, 7.434, 14.431], [10.522, 4.816, 23.128], [9.949, 3.712, 18.761], [7.723, 8.359, 20.594], [1.524, 1.109, 18.671], [9.699, 5.63, 16.187], [9.156, 1.321, 24.603], [2.608, 10.066, 24.229], [6.315, 8.385, 18.939], [2.51, 1.215, 20.62], [10.212, 9.994, 18.894], [10.522, 1.318, 23.128], [6.714, 1.318, 24.657], [7.858, 6.568, 24.23], [8.949, 3.055, 20.44], [3.906, 8.318, 24.602], [1.126, 4.869, 19.454], [3.906, 1.319, 24.597], [7.653, 1.327, 20.606], [9.153, 4.819, 24.6], [5.271, 4.819, 23.128], [10.371, 8.345, 20.938], [9.157, 8.318, 24.604], [9.106, 10.069, 22.646], [8.707, 4.203, 17.185], [6.385, 3.068, 22.843], [3.856, 6.568, 22.645], [6.714, 8.32, 24.654], [2.625, 4.754, 20.833], [1.133, 10.067, 22.842], [4.751, 8.304, 20.951], [5.274, 1.318, 23.126], [7.86, 10.068, 24.233], [6.385, 6.57, 22.84], [9.536, 1.157, 13.516], [4.381, 9.642, 12.24], [1.99, 3.041, 19.126], [0.908, 6.366, 16.317], [6.334, 1.349, 18.912], [2.372, 3.904, 14.599], [1.686, 5.751, 14.712], [0.892, 2.681, 14.696], [10.852, 1.349, 17.04], [5.118, 6.127, 12.227], [9.968, 1.552, 15.366], [5.841, 1.336, 16.878], [5.233, 10.156, 19.129], [9.007, 9.271, 17.301], [4.245, 1.374, 15.996], [3.608, 7.897, 12.694], [5.539, 8.409, 17.062], [3.562, 10.019, 15.587], [6.996, 5.066, 17.361], [3.704, 3.193, 15.818], [2.338, 9.64, 19.256], [4.985, 2.991, 19.018], [4.034, 8.317, 16.036], [7.68, 10.247, 18.602], [10.723, 8.149, 17.086], [5.357, 6.523, 19.119]]}, "run_times": ["melt and quench of 2 cells with the learned potential PET-MAD, 64 runs (170 atoms): 2,131 to 8,545 s each on 4 vCPUs (AMD EPYC, Intel Xeon).", "r²SCAN relaxation, 128 runs (170 atoms): 104 to 881 s each on 16 vCPUs (AMD EPYC, Intel Xeon).", "HSE06 single point, 3 runs (170 atoms): 659 to 1,040 s each on 16 vCPUs (AMD EPYC, Intel Xeon)."]}